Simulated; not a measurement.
{"material": "Lu on BAs(110)", "family": "semiconductors under one contact", "design": {"semiconductor": "BAs", "face": "(110)", "contact": "Lu"}, "name": "Lu on BAs(110)", "semiconductor": "BAs", "semiconductor_face": "(110)", "contact": "Lu", "contact_structure": "hcp", "contact_space_group": "P6_3/mmc", "spin": "none, so any magnetic order is left out", "terminating_element": null, "segregated_element": null, "method": "Periodic cells of alternating semiconductor and contact, each with two interfaces and its own orientation of the contact, which takes the strain. The learned potential PET-MAD chose each cell's endings and arrangement. Our DFT code then relaxed all but the semiconductor's middle in r²SCAN (PAW, 480 eV). A barrier joins r²SCAN's Fermi level to the bulk's HSE06 band edges through the electrostatic potential in that middle, with spin–orbit coupling in the valence edge. It and the interface energy are means of the cell's two interfaces. The interface energy is against the bulk semiconductor and the strained contact, whose strain energy is the learned potential's, at the chemical potentials given, which are in the middle of any range that is left free, and against the pure element for any added atoms. That with no reservoir has each cell at the potentials that favour it least, of those that the two crystals allow. A relaxation has settled once its forces are under 0.12 eV/Å and the next step promises under 0.03 eV, or once they are under 0.35 eV/Å and two steps have gained under 0.03 eV.", "check_against_measurements": {"summary": "The calculated electron barriers were compared with 84 published values, for cleanly laid metals and a few silicides on 16 semiconductors, and their difference between two semiconductors under one contact was 0.42 eV off (root mean square), or 0.38 eV without two partly finished cases. Diamond, SiC, GaN and ZnO were then set aside, as their barriers had been 0.6 to 1.2 eV off in separate checks of changing the contact, and on the other eleven it was 0.30 eV off, against 0.58 eV for predicting none, with barriers that were 0.16 eV too low on average, and nearly 0.4 eV on ZnS, ZnTe and CdTe. The difference between two contacts on one III–V crystal was worse than predicting none, and so was that between two nitrides or other such compounds on Si or Ge. On Ge, counting a later comparison, six of the seven contacts that were calculated under 0.35 eV measure 0.49 to 0.60. The ordered alloys, InAs, GaSb, AlSb, AlP, BP, BAs, BeTe, CdSe, the polar faces of CdS, compound contacts on any of these but Si and Ge, hole barriers, interface energies and the effect of changing the face are unchecked.", "properties": {"electron barrier": {"bar": "missed, with an error in a change of 0.42 eV, against a bar of 0.40 and 1.50 for predicting no change, once two partly finished cases are counted", "least_change_taken_as_resolved": "0.45 eV"}}, "failed": {"a barrier's change between two contacts on one III–V crystal": "an error in a change of 0.22 eV, against a bar of 0.40 and 0.17 for predicting no change", "a barrier's change between two nitrides or other such compounds on Si or Ge": "an error in a change of 0.36 eV, against a bar of 0.40 and 0.26 for predicting no change"}}, "known_limit": "Where our DFT code holds a lanthanide's 4f shell in the core, it uses pslibrary's PAW files with an added f projector. That projector was set by agreement with VASP, so a repeat in VASP isn't wholly independent.", "notes": ["arsenic's chemical potential is against its layers as r²SCAN relaxed them, which lie much further apart than in grey arsenic", "the 4f electrons of Lu are held in the core, as for a trivalent atom", "every interface is clean and at 0 K; the search lets the outer 3 to 4 Å of each crystal mix, which for a reactive metal can take up most or all of the contact, as that may be only 11 Å thick", "the search is short and can miss the lowest arrangement, and the barriers have no image lowering or band bending", "the k-mesh is shifted to leave out the zone's centre, so states at a band's very edge aren't sampled; a negative barrier means that the Fermi level lies in the band, and its size is rough", "VASP supplied the band edges' small steps from the k-mesh to the true extrema, and the spin–orbit shift"], "caution": "Some of these results are doubtful; see the notes after them.", "electron_barrier_eV": 1.44, "hole_barrier_eV": 0.32, "hse06_band_gap_eV": 1.76, "interface_energy_J_per_m2": -2.27, "interface_energy_with_no_reservoir_J_per_m2": -2.16, "values_are": "means over the cells", "cells_without_a_result": 0, "barrier_standard_error_eV": 0.14, "barrier_standard_error_is": "from the 0.14 eV by which such a contact's cells usually scatter", "chemical_potentials_against_the_elements_eV": {"B": -0.1, "As": -0.1, "Lu": 0.0}, "cells": [{"contact_face": "(10-11)", "contact_strains_percent": [4.5, -6.2], "area_angstrom2": 64.8, "formula": "As59B51Lu36", "electron_barrier_eV": 1.44, "hole_barrier_eV": 0.32, "interface_energy_J_per_m2": -2.27, "rough_electron_barriers_at_the_semiconductors_upper_and_lower_faces_from_the_field_in_its_middle_eV": [1.52, 1.35], "k_mesh": [4, 4, 1], "largest_force_eV_per_angstrom": 0.119, "relaxation_settled": true, "thickest_mixed_layer_angstrom": 3.5, "contact_atoms": 36, "contact_atoms_over_3.6_angstrom_from_the_semiconductors": 12, "structure_from_the_learned_potential": {"lattice_angstrom": [[-6.769, 0.0, 0.0], [-3.384, -9.573, 0.0], [-0.833, -0.578, 39.318]], "species": ["Lu", "Lu", "Lu", "Lu", "Lu", "Lu", "As", "B", "Lu", "Lu", "Lu", "As", "Lu", "Lu", "Lu", "As", "B", "As", "As", "Lu", "As", "B", "B", "B", "As", "As", "B", "As", "As", "As", "B", "B", "B", "As", "As", "B", "B", "As", "B", "As", "B", "As", "B", "As", "B", "As", "B", "As", "B", "As", "B", "As", "B", "As", "B", "As", "B", "As", "B", "As", "B", "As", "B", "As", "B", "As", "B", "As", "B", "As", "B", "As", "B", "As", "B", "As", "B", "As", "B", "As", "B", "As", "B", "As", "B", "As", "B", "As", "B", "As", "B", "As", "B", "As", "As", "As", "B", "B", "B", "As", "As", "B", "B", "B", "As", "As", "B", "As", "B", "B", "As", "As", "As", "B", "As", "B", "As", "B", "As", "Lu", "Lu", "Lu", "Lu", "As", "Lu", "As", "As", "As", "Lu", "Lu", "Lu", "Lu", "Lu", "Lu", "Lu", "Lu", "Lu", "Lu", "Lu", "Lu", "Lu", "Lu", "Lu", "Lu", "Lu", "Lu"], "cartesian_positions_angstrom": [[-2.63, -0.147, -15.462], [-1.536, -3.599, -15.346], [-7.045, -6.632, -15.26], [-3.729, -5.758, -15.154], [-9.433, -9.019, -14.685], [-5.042, -2.612, -14.54], [-4.928, -7.853, -13.48], [-3.303, -3.784, -13.315], [-1.581, -1.796, -12.922], [-5.261, -5.3, -12.407], [-8.578, -5.42, -12.423], [-5.739, -1.05, -12.175], [-7.247, -8.493, -12.037], [-3.759, -8.446, -10.82], [-3.679, -3.011, -10.842], [-2.525, -0.644, -10.424], [-8.509, -7.056, -10.277], [-6.798, -5.952, -10.255], [-3.444, -5.809, -10.205], [-6.95, -2.098, -9.896], [-8.43, -8.351, -8.554], [-6.652, -9.509, -8.511], [-10.119, -9.56, -8.483], [-6.806, -4.85, -8.451], [-5.117, -3.597, -8.432], [-1.781, -3.666, -8.422], [-3.46, -4.821, -8.399], [-5.0, -8.31, -8.354], [-3.389, -1.197, -6.831], [-6.748, -1.185, -6.798], [-8.454, -7.176, -6.788], [-1.696, -2.391, -6.779], [-5.077, -2.398, -6.747], [-6.768, -5.996, -6.748], [-3.389, -5.999, -6.727], [-5.066, -7.155, -6.702], [-6.77, -4.778, -5.075], [-8.462, -8.383, -5.095], [-3.37, -4.773, -5.068], [-5.084, -8.379, -5.059], [-3.387, -0.01, -5.102], [-5.071, -3.587, -5.062], [-6.776, 0.008, -5.074], [-1.682, -3.574, -5.069], [-5.077, -2.393, -3.384], [-6.769, -5.983, -3.384], [-1.692, -2.393, -3.384], [-3.384, -5.983, -3.384], [-5.077, -7.18, -3.384], [-3.384, -1.197, -3.384], [-8.461, -7.18, -3.384], [-6.769, -1.197, -3.384], [-3.384, 0.0, -1.692], [-5.077, -3.59, -1.692], [-6.769, 0.0, -1.692], [-1.692, -3.59, -1.692], [-3.384, -4.786, -1.692], [-5.077, -8.376, -1.692], [-6.769, -4.786, -1.692], [-8.461, -8.376, -1.692], [-5.077, -7.18, 0.0], [-3.384, -1.197, 0.0], [-8.461, -7.18, 0.0], [-6.769, -1.197, 0.0], [-1.692, -2.393, 0.0], [-3.384, -5.983, 0.0], [-5.077, -2.393, 0.0], [-6.769, -5.983, 0.0], [-3.384, -4.786, 1.692], [-5.077, -8.376, 1.692], [-6.769, -4.786, 1.692], [-8.461, -8.376, 1.692], [-6.769, 0.0, 1.692], [-1.692, -3.59, 1.692], [-3.384, 0.0, 1.692], [-5.077, -3.59, 1.692], [-1.692, -2.393, 3.384], [-3.384, -5.983, 3.384], [-5.077, -2.393, 3.384], [-6.769, -5.983, 3.384], [-8.461, -7.18, 3.384], [-6.769, -1.197, 3.384], [-5.077, -7.18, 3.384], [-3.384, -1.197, 3.384], [-6.77, 0.0, 5.073], [-1.692, -3.59, 5.081], [-3.388, -0.007, 5.077], [-5.079, -3.592, 5.09], [-6.771, -4.79, 5.088], [-8.461, -8.373, 5.079], [-3.384, -4.786, 5.066], [-5.081, -8.378, 5.062], [-5.078, -7.18, 6.736], [-3.392, -5.972, 6.746], [-6.771, -1.202, 6.762], [-3.392, -1.206, 6.772], [-8.461, -7.174, 6.772], [-1.695, -2.402, 6.783], [-5.087, -2.392, 6.792], [-6.765, -5.978, 6.794], [-5.079, -8.39, 8.398], [-10.146, -9.558, 8.431], [-3.416, -4.768, 8.42], [-6.759, -9.568, 8.444], [-8.446, -8.368, 8.471], [-1.699, -3.608, 8.495], [-6.783, -4.791, 8.517], [-5.099, -3.573, 8.53], [-5.124, -7.184, 10.024], [-8.507, -7.078, 10.088], [-3.431, -5.941, 10.079], [-3.326, -1.247, 10.125], [-6.775, -1.242, 10.127], [-1.701, -2.466, 10.176], [-6.752, -5.925, 10.278], [-5.05, -2.455, 10.3], [-5.318, -8.391, 11.683], [-3.596, -9.502, 11.748], [-8.932, -8.081, 11.826], [-4.376, -4.414, 12.138], [-4.743, -0.961, 12.46], [-1.451, -1.985, 12.652], [-7.095, -6.943, 13.37], [-1.975, -4.562, 13.736], [-3.789, -8.408, 14.029], [-2.903, -0.222, 14.525], [-6.149, -1.707, 14.677], [-4.939, -5.684, 14.65], [-6.987, -4.11, 15.743], [-3.701, -3.054, 15.49], [-1.346, -1.058, 16.617], [-5.94, -7.453, 16.488], [-4.952, 0.083, 16.538], [-2.61, -6.249, 16.379], [-3.878, -8.193, 18.826], [-5.063, -4.884, 18.577], [-6.172, -1.814, 19.079], [-7.488, -7.206, 19.186], [-1.851, -3.927, 18.804], [-3.004, -0.804, 19.346], [-5.444, 0.378, 21.516], [-3.099, -5.987, 21.225], [-4.296, -2.924, 21.509], [-5.442, -8.334, 21.704], [-6.614, -5.121, 21.655], [-7.757, -2.01, 21.933]]}, "structure_relaxed_in_r2scan": {"lattice_angstrom": [[-6.769, 0.0, 0.0], [-3.384, -9.573, 0.0], [-0.645, -0.485, 39.561]], "species": ["Lu", "Lu", "Lu", "Lu", "Lu", "Lu", "As", "B", "Lu", "Lu", "Lu", "As", "Lu", "Lu", "Lu", "As", "B", "As", "As", "Lu", "As", "B", "B", "B", "As", "As", "B", "As", "As", "As", "B", "B", "B", "As", "As", "B", "B", "As", "B", "As", "B", "As", "B", "As", "B", "As", "B", "As", "B", "As", "B", "As", "B", "As", "B", "As", "B", "As", "B", "As", "B", "As", "B", "As", "B", "As", "B", "As", "B", "As", "B", "As", "B", "As", "B", "As", "B", "As", "B", "As", "B", "As", "B", "As", "B", "As", "B", "As", "B", "As", "B", "As", "B", "As", "As", "As", "B", "B", "B", "As", "As", "B", "B", "B", "As", "As", "B", "As", "B", "B", "As", "As", "As", "B", "As", "B", "As", "B", "As", "Lu", "Lu", "Lu", "Lu", "As", "Lu", "As", "As", "As", "Lu", "Lu", "Lu", "Lu", "Lu", "Lu", "Lu", "Lu", "Lu", "Lu", "Lu", "Lu", "Lu", "Lu", "Lu", "Lu", "Lu", "Lu"], "cartesian_positions_angstrom": [[-2.59, -0.153, -15.649], [-1.615, -3.542, -15.324], [-7.034, -6.622, -15.334], [-3.668, -5.814, -15.22], [-9.416, -9.063, -14.712], [-5.084, -2.658, -14.561], [-4.998, -7.986, -13.524], [-3.352, -3.889, -13.381], [-1.662, -1.562, -12.948], [-5.194, -5.41, -12.459], [-8.511, -5.366, -12.346], [-5.755, -1.024, -12.241], [-7.28, -8.447, -11.971], [-3.762, -8.457, -10.799], [-3.7, -3.062, -10.908], [-2.574, -0.688, -10.437], [-8.515, -7.012, -10.278], [-6.738, -5.939, -10.241], [-3.467, -5.819, -10.19], [-6.96, -2.138, -9.976], [-8.434, -8.348, -8.553], [-6.66, -9.502, -8.506], [-10.126, -9.584, -8.517], [-6.786, -4.845, -8.442], [-5.114, -3.578, -8.428], [-1.774, -3.676, -8.441], [-3.466, -4.818, -8.399], [-5.013, -8.304, -8.374], [-3.383, -1.198, -6.833], [-6.754, -1.184, -6.805], [-8.451, -7.174, -6.794], [-1.69, -2.399, -6.789], [-5.078, -2.388, -6.743], [-6.762, -5.99, -6.742], [-3.393, -5.995, -6.727], [-5.066, -7.166, -6.7], [-6.771, -4.776, -5.068], [-8.462, -8.383, -5.098], [-3.37, -4.775, -5.064], [-5.079, -8.384, -5.057], [-3.384, -0.008, -5.102], [-5.07, -3.588, -5.065], [-6.773, -0.002, -5.084], [-1.685, -3.574, -5.074], [-5.077, -2.393, -3.384], [-6.769, -5.983, -3.384], [-1.692, -2.393, -3.384], [-3.384, -5.983, -3.384], [-5.077, -7.18, -3.384], [-3.384, -1.197, -3.384], [-8.461, -7.18, -3.384], [-6.769, -1.197, -3.384], [-3.384, 0.0, -1.692], [-5.077, -3.59, -1.692], [-6.769, 0.0, -1.692], [-1.692, -3.59, -1.692], [-3.384, -4.786, -1.692], [-5.077, -8.376, -1.692], [-6.769, -4.786, -1.692], [-8.461, -8.376, -1.692], [-5.077, -7.18, 0.0], [-3.384, -1.197, 0.0], [-8.461, -7.18, 0.0], [-6.769, -1.197, 0.0], [-1.692, -2.393, 0.0], [-3.384, -5.983, 0.0], [-5.077, -2.393, 0.0], [-6.769, -5.983, 0.0], [-3.384, -4.786, 1.692], [-5.077, -8.376, 1.692], [-6.769, -4.786, 1.692], [-8.461, -8.376, 1.692], [-6.769, 0.0, 1.692], [-1.692, -3.59, 1.692], [-3.384, 0.0, 1.692], [-5.077, -3.59, 1.692], [-1.692, -2.393, 3.384], [-3.384, -5.983, 3.384], [-5.077, -2.393, 3.384], [-6.769, -5.983, 3.384], [-8.461, -7.18, 3.384], [-6.769, -1.197, 3.384], [-5.077, -7.18, 3.384], [-3.384, -1.197, 3.384], [-6.776, -0.0, 5.073], [-1.697, -3.59, 5.082], [-3.392, -0.006, 5.073], [-5.085, -3.593, 5.087], [-6.777, -4.788, 5.086], [-8.466, -8.375, 5.078], [-3.389, -4.782, 5.061], [-5.086, -8.38, 5.058], [-5.086, -7.178, 6.725], [-3.402, -5.973, 6.738], [-6.781, -1.204, 6.764], [-3.4, -1.213, 6.764], [-8.475, -7.171, 6.768], [-1.704, -2.407, 6.79], [-5.097, -2.395, 6.79], [-6.775, -5.978, 6.791], [-5.098, -8.392, 8.379], [-10.168, -9.57, 8.438], [-3.429, -4.783, 8.413], [-6.782, -9.566, 8.427], [-8.466, -8.373, 8.461], [-1.713, -3.618, 8.496], [-6.79, -4.784, 8.508], [-5.099, -3.571, 8.52], [-5.146, -7.209, 10.013], [-8.513, -7.105, 10.093], [-3.445, -5.983, 10.07], [-3.317, -1.224, 10.09], [-6.793, -1.257, 10.126], [-1.741, -2.506, 10.216], [-6.758, -5.93, 10.256], [-5.049, -2.428, 10.311], [-5.344, -8.433, 11.663], [-3.595, -9.528, 11.75], [-8.889, -8.142, 11.828], [-4.194, -4.328, 12.071], [-4.733, -1.009, 12.467], [-1.387, -1.987, 12.67], [-7.091, -6.716, 13.121], [-1.989, -4.504, 13.803], [-3.814, -8.473, 14.006], [-2.878, -0.309, 14.58], [-6.146, -1.729, 14.73], [-4.939, -5.718, 14.527], [-6.943, -4.129, 15.763], [-3.7, -3.024, 15.507], [-1.346, -1.111, 16.724], [-5.998, -7.422, 16.428], [-4.935, 0.048, 16.583], [-2.652, -6.2, 16.354], [-3.828, -8.18, 18.762], [-5.076, -4.969, 18.683], [-6.082, -1.812, 19.194], [-7.49, -7.212, 19.258], [-1.804, -3.919, 18.867], [-2.951, -0.757, 19.555], [-5.409, 0.445, 21.705], [-2.973, -5.87, 21.34], [-4.271, -2.873, 21.761], [-5.316, -8.175, 21.732], [-6.527, -5.087, 21.8], [-7.653, -1.967, 22.076]]}}], "notes_on_the_results": {"notes": ["in cell 1 the two interfaces together are rich in the semiconductor's anions, as the search could choose among a face's endings and add atoms; a real contact with fewer to draw on could have another barrier", "in its cell the two crystals have mixed, so the interface isn't abrupt: the barrier there is that of the mixed layer found, and not of the contact's own crystal and face, and the interface energy includes the heat of that reaction, as far as this thin cell and short search let it go", "the search could add or remove atoms at the chemical potentials given, as if from a reservoir, and the interface energy includes what that gained; had the two crystals been their only source, with pure elements left over, the same cells would give −2.16 J/m², or less if those elements reacted in turn"]}, "run_times": ["structure search with the learned potential PET-MAD (146 atoms): 807 s on 16 vCPUs (AMD EPYC).", "r²SCAN relaxation in our DFT code (146 atoms): 402 s on 16 vCPUs (AMD EPYC).", "r²SCAN single point in our DFT code (146 atoms): 1,179 s on 16 vCPUs (AMD EPYC)."]}